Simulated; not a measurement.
{"what": "The passage of one Li atom through monolayer 1T-PtSe₂ with one Se vacancy in the upper face.", "series": ["Metals through monolayer 1T-PtSe₂ with one Se vacancy in the upper face (the metal changes)", "Li through openings in monolayer 1T-PtSe₂ (the opening changes)", "Li through sheets with one chalcogen vacancy in the upper face (the sheet changes)"], "method": "Plane-wave PAW DFT in our DFT code, with a smooth cutoff about 570 eV, Gaussian smearing of 0.01 eV, a dipole correction and a search for lower electronic states at each minimum and top. Structures, and every value that names no other method, are from r²SCAN+rVV10 on Γ alone, at its own lattice constant. The values of HSE06+rVV10, rev-vdW-DF2, RPBE are single points at those structures, and not their own minima or saddles. HSE06's rVV10 has our DFT code's own fitted damping. RPBE has no dispersion. Each value under energies includes the change that r²SCAN+rVV10 gave on a Γ-centred 3×3 k-mesh. The periodic cell is neutral, with one guest, and the sheet free-standing, with no substrate, metal film or field. Energies are static, with no zero-point or thermal terms, and with collinear spin and no spin–orbit coupling.", "search": "The learned potential PET-MAD-S 1.6 proposed the structures: it dropped the atom on up to ten spots of each face (or of one, where they're alike) and put it at 16 random places in the sheet, all within 2.7 Å of the defect's middle, and relaxed 9 ways through, of which 1 had its minima relaxed in DFT. The minima and tops given here were then relaxed in r²SCAN+rVV10, with every atom free and the cell fixed, the tops by a climbing elastic band. The atom was also dropped into the widest channel in r²SCAN+rVV10 itself. The path is the lowest over all those hops, which may be joined through copies by symmetry. Hops that looked far lower than the highest weren't climbed. No path was tried on which the atom stays behind in place of one of the sheet's, so a lower route may exist.", "lab_check": "The barriers are unchecked, as we found no measured one for a metal's passage through a known opening. Against related measurements, mostly on supported sheets or bulk crystals, r²SCAN+rVV10 missed two of our marks. Taking a top under the free atom's energy plus 0.3 eV as passable, it gave 4 of 5 reported outcomes (3 of them inferred with DFT's help), but not the only one that was blocked, Au at bilayer silica. For K on graphene it gave a binding 46% (0.46 eV) stronger, and a height just over 7% lower, than those on graphite, against marks of 25% and 7%. It met our marks on 6 bond lengths in graphene's holes (1.2% off on average; 4 are EXAFS fits of N-doped carbon powders) and on adatoms' sites and magnetism (5 of 6 right, but not Co's site).", "known_errors": "The search can miss a lower path or minimum. A second one, with other random starts and twice the effort, moved 5 of 58 random cases' barriers by over 0.1 eV: one down by 0.4 eV (53%), and four up by 8 to 14%. Another learned potential led DFT to a barrier over 0.1 eV lower in 2 of 27 (by 4 to 5%), and to such a deeper minimum in 1 of 28 (by 7% of its binding). Cells about twice as large moved 10 barriers by 0.05 eV on average (1.5% of their mean, but 45% of the smallest), and their binding energies by up to 7%, though the cases that depend most on the k-mesh weren't among them. In 4 cases VASP, on the same structures, differed by up to 0.02 eV in the barrier (at most 8%) and up to 0.13 eV in the binding energy (29% of that one).", "definitions": "A minimum counts if the guest has pulled none of the sheet's atoms from its place and lies within 3.5 Å of the defect's axis, or else only where no other was found. A landing is the lowest such one that an atom dropped from that side relaxed into, which can lie within the sheet, or at which the proposed paths stopped at over 1.8 Å from the middle on that side, if the way from there has the same top. A barrier is the path's top over that landing, so it leaves out the energy to get away again afterwards. The binding energy is the free atom's and the empty sheet's, less that of the deepest minimum that counts, which needn't lie on the path. A height is over the sheet's middle plane, as that lies about the atom. The solid metal is bcc Li.", "empty_sheet": {"cell": "Pt16Se31", "unstrained_lattice_constant_A": 3.684, "faces_are_alike": false, "widest_straight_channel_radius_to_the_nuclei_A": 2.09, "cell_moment_muB": {"r²SCAN+rVV10": 0.0, "HSE06+rVV10": 0.0, "rev-vdW-DF2": 0.0, "RPBE": 0.0}, "highest_filled_and_lowest_empty_level_from_the_upper_vacuum_eV": {"r²SCAN+rVV10": [-5.75, -4.65], "HSE06+rVV10": [-5.93, -4.52]}, "about": "This is the lowest form that was found from starts near the plain cut. One whose atoms have hopped to other sites could be lower.", "largest_move_as_the_opening_relaxed_A": 0.09}, "free_atom_moment_muB": {"r²SCAN+rVV10": 1.0, "HSE06+rVV10": 1.0, "rev-vdW-DF2": 1.0, "RPBE": 1.0}, "energies": {"barrier_from_above_eV": {"r²SCAN+rVV10": 1.18, "HSE06+rVV10": 1.15, "rev-vdW-DF2": 1.18, "RPBE": 1.18}, "barrier_from_below_eV": {"r²SCAN+rVV10": 1.04, "HSE06+rVV10": 1.02, "rev-vdW-DF2": 0.99, "RPBE": 1.03}, "binding_energy_eV": {"r²SCAN+rVV10": 2.86, "HSE06+rVV10": 2.9, "rev-vdW-DF2": 2.66, "RPBE": 2.37}, "top_over_the_free_atom_eV": {"r²SCAN+rVV10": -1.68, "HSE06+rVV10": -1.75, "rev-vdW-DF2": -1.48, "RPBE": -1.19}, "deepest_minimum_over_the_solid_metal_eV": {"r²SCAN+rVV10": -1.24}, "top_over_the_solid_metal_eV": {"r²SCAN+rVV10": -0.06}, "deepest_minimum_over_an_adatom_on_the_perfect_sheet_eV": {"r²SCAN+rVV10": -0.77, "HSE06+rVV10": -0.91, "rev-vdW-DF2": -0.65, "RPBE": -0.66}, "top_over_an_adatom_on_the_perfect_sheet_eV": {"r²SCAN+rVV10": 0.41, "HSE06+rVV10": 0.25, "rev-vdW-DF2": 0.53, "RPBE": 0.52}}, "agreement": {"barrier_from_above": "The 4 functionals span 0.03 eV (3% of r²SCAN+rVV10's value), and agree on the sign.", "binding_energy": "The 4 functionals span 0.53 eV (19% of r²SCAN+rVV10's value), and agree on the sign.", "top_over_the_free_atom": "The 4 functionals span 0.56 eV (33% of r²SCAN+rVV10's value), and agree on the sign."}, "rates": {"about": "log₁₀ of the passages a second of an atom at the upper landing, by Arrhenius's law with an assumed, and not calculated, attempt frequency of 10¹³ per second. It leaves out getting away on the far side, and the atom's leaving by easier ways.", "at_100_C": {"r²SCAN+rVV10": -2.9, "HSE06+rVV10": -2.5, "rev-vdW-DF2": -2.9, "RPBE": -2.9, "spread_in_decades": 0.4}, "at_400_C": {"r²SCAN+rVV10": 4.2, "HSE06+rVV10": 4.4, "rev-vdW-DF2": 4.2, "RPBE": 4.2, "spread_in_decades": 0.2}}, "landing_from_above": {"height_A": 1.79, "nearest_neighbours_A": {"Pt": [2.62, 2.62]}, "guest_hirshfeld_moment_muB": 0.02, "guest_bader_charge_e": 0.91, "largest_move_of_a_sheet_atom_A": 0.15, "cell_moment_muB": {"r²SCAN+rVV10": 1.0, "HSE06+rVV10": 1.0, "rev-vdW-DF2": 1.0, "RPBE": 1.0}, "highest_filled_and_lowest_empty_level_from_the_upper_vacuum_eV": {"r²SCAN+rVV10": [-4.96, -4.51], "HSE06+rVV10": [-5.26, -4.39]}}, "landing_from_below": {"height_A": -2.59, "nearest_neighbours_A": {"Se": [2.54, 2.56, 2.56], "Pt": [2.63]}, "guest_hirshfeld_moment_muB": 0.01, "guest_bader_charge_e": 0.9, "largest_move_of_a_sheet_atom_A": 0.35, "cell_moment_muB": {"r²SCAN+rVV10": 1.0, "HSE06+rVV10": 1.0, "rev-vdW-DF2": 1.0, "RPBE": 1.0}, "highest_filled_and_lowest_empty_level_from_the_upper_vacuum_eV": {"r²SCAN+rVV10": [-5.17, -4.78], "HSE06+rVV10": [-5.4, -4.7]}}, "top_of_the_path": {"height_A": -0.53, "nearest_neighbours_A": {"Pt": [2.31, 2.31, 2.33], "Se": [2.35, 2.36, 2.36]}, "guest_hirshfeld_moment_muB": 0.01, "guest_bader_charge_e": 0.84, "largest_move_of_a_sheet_atom_A": 0.24, "cell_moment_muB": {"r²SCAN+rVV10": 1.0, "HSE06+rVV10": 1.0, "rev-vdW-DF2": 1.0, "RPBE": 1.0}, "highest_filled_and_lowest_empty_level_from_the_upper_vacuum_eV": {"r²SCAN+rVV10": [-5.16, -4.82], "HSE06+rVV10": [-5.49, -4.74]}, "energy_of_bending_the_sheet_alone_eV": 0.67}, "path": {"about": "From above to below, in r²SCAN+rVV10, without the finer mesh. Energies count from the landing from above, and the images' include the smearing's entropy.", "steps": [{"minimum_eV": 0.0, "height_A": 1.79, "nearest_neighbours_A": {"Pt": [2.62, 2.62]}}, {"hop": "climbed", "top_eV": 1.09, "images_height_A": [1.79, 1.38, 0.8, 0.09, -0.53, -1.25, -1.95, -2.65], "images_eV": [0.0, 0.14, 0.54, 0.95, 1.09, 0.88, 0.5, 0.35], "images_cell_moment_muB": [1.0, 1.0, 1.0, 1.0, 1.0, 1.0, 1.0, 1.0]}, {"minimum_eV": 0.35, "height_A": -2.65, "nearest_neighbours_A": {"Se": [2.49, 2.52, 2.52]}}, {"hop": "climbed", "top_eV": 0.42, "images_height_A": [-2.65, -2.84, -2.83, -2.71, -2.59], "images_eV": [0.35, 0.42, 0.36, 0.19, 0.09], "images_cell_moment_muB": [1.0, 1.0, 1.0, 1.0, 1.0]}, {"minimum_eV": 0.09, "height_A": -2.59, "nearest_neighbours_A": {"Se": [2.54, 2.56, 2.56], "Pt": [2.63]}}], "crosses_this_far_from_the_axis_A": 0.0}, "structures": {"about": "Cartesian positions in Å, from r²SCAN+rVV10, of the guest and of 24 of the sheet's atoms about its way.", "cell": [[14.737, 0.0, 0.0], [-7.368, 12.763, 0.0], [0.0, 0.0, 17.0]], "empty": ["Pt -1.81 1.04 -0.08", "Se -1.84 -1.06 -1.37", "Pt -3.67 4.24 0.03", "Se -1.80 3.12 1.31", "Se -3.71 2.14 -1.32", "Pt 1.83 -5.30 0.03", "Pt 0.00 -2.09 -0.08", "Se 1.81 -3.12 1.31", "Se 0.00 -4.29 -1.31", "Pt 1.81 1.04 -0.08", "Se 3.61 0.00 1.31", "Se 1.84 -1.06 -1.37", "Pt 0.00 4.24 -0.02", "Se 1.80 3.13 1.31", "Se 0.00 2.12 -1.37", "Pt 3.67 -2.12 -0.02", "Pt 5.50 1.06 0.03", "Pt 3.67 4.24 0.03", "Se 3.71 2.14 -1.32", "Pt -5.50 1.06 0.03", "Se -3.61 0.00 1.31", "Pt -1.83 -5.30 0.03", "Pt -3.67 -2.12 -0.02", "Se -1.81 -3.12 1.31"], "landing_from_above": ["Li -0.45 -0.26 1.75", "Pt -1.79 1.08 -0.07", "Se -1.80 -1.04 -1.35", "Pt -3.69 4.25 0.01", "Se -1.82 3.16 1.30", "Se -3.82 2.20 -1.39", "Pt 1.84 -5.32 0.01", "Pt 0.04 -2.09 -0.06", "Se 1.82 -3.15 1.30", "Se -0.01 -4.41 -1.39", "Pt 1.80 1.04 -0.05", "Se 3.61 -0.02 1.33", "Se 1.85 -1.06 -1.36", "Pt 0.00 4.25 -0.02", "Se 1.78 3.14 1.33", "Se 0.01 2.13 -1.36", "Pt 3.68 -2.13 -0.02", "Pt 5.50 1.06 0.04", "Pt 3.67 4.23 0.04", "Se 3.70 2.13 -1.30", "Pt -5.51 1.07 0.03", "Se -3.60 0.02 1.30", "Pt -1.83 -5.31 0.03", "Pt -3.66 -2.11 -0.01", "Se -1.79 -3.13 1.31"], "landing_from_below": ["Li 0.00 -2.28 -2.62", "Pt -1.82 1.09 -0.06", "Se -1.83 -1.03 -1.32", "Pt -3.68 4.25 0.03", "Se -1.80 3.14 1.33", "Se -3.74 2.17 -1.32", "Pt 1.84 -5.32 -0.02", "Pt 0.00 -2.07 0.00", "Se 1.79 -3.17 1.29", "Se 0.00 -4.57 -1.52", "Pt 1.82 1.09 -0.06", "Se 3.61 0.00 1.32", "Se 1.83 -1.03 -1.32", "Pt 0.00 4.26 0.00", "Se 1.80 3.14 1.33", "Se 0.00 2.14 -1.34", "Pt 3.67 -2.13 -0.01", "Pt 5.50 1.06 0.03", "Pt 3.68 4.25 0.03", "Se 3.74 2.17 -1.32", "Pt -5.50 1.06 0.03", "Se -3.61 0.00 1.32", "Pt -1.84 -5.32 -0.02", "Pt -3.67 -2.13 -0.01", "Se -1.79 -3.17 1.29"], "top_of_the_path": ["Li -0.01 0.00 -0.58", "Pt -1.95 1.14 -0.10", "Se -1.92 -1.11 -1.37", "Pt -3.71 4.26 -0.01", "Se -1.87 3.16 1.30", "Se -3.88 2.24 -1.46", "Pt 1.84 -5.34 -0.01", "Pt 0.01 -2.26 -0.10", "Se 1.80 -3.19 1.30", "Se -0.01 -4.48 -1.46", "Pt 1.96 1.13 -0.07", "Se 3.66 0.02 1.33", "Se 1.93 -1.09 -1.37", "Pt 0.00 4.27 0.04", "Se 1.84 3.16 1.33", "Se 0.02 2.22 -1.37", "Pt 3.70 -2.14 0.04", "Pt 5.53 1.07 0.01", "Pt 3.69 4.25 0.01", "Se 3.83 2.21 -1.40", "Pt -5.53 1.07 0.00", "Se -3.65 0.04 1.31", "Pt -1.84 -5.32 0.00", "Pt -3.69 -2.13 0.05", "Se -1.79 -3.18 1.31"]}, "run_times": ["relaxation with r²SCAN+rVV10 in our DFT code (3 atoms): 9 s on 8 vCPUs (AMD EPYC).", "starting structures, relaxed by the learned potential PET-MAD-S 1.6 (47 atoms): 26 s on 4 vCPUs (AMD EPYC).", "r²SCAN+rVV10 relaxations in our DFT code, with searches for lower electronic states, 21 runs (47 to 48 atoms): 102 to 438 s each on 16 vCPUs (AMD EPYC, Intel Xeon).", "a search for resting places and paths, by the learned potential PET-MAD-S 1.6 (48 atoms): 436 s on 8 vCPUs (AMD EPYC).", "r²SCAN+rVV10 climbing elastic band in our DFT code, with a search for lower electronic states at its top, 2 runs (48 atoms): 975 to 998 s each on 16 vCPUs (AMD EPYC, Intel Xeon).", "single points in our DFT code, with searches for lower electronic states, by r²SCAN+rVV10, rev-vdW-DF2, RPBE, 5 runs (1 to 48 atoms): 57 to 2,204 s each on 16 vCPUs (AMD EPYC, Intel Xeon).", "HSE06+rVV10 single point in our DFT code, started from r²SCAN+rVV10's, with searches for lower electronic states, 4 runs (47 to 48 atoms): 42 to 60 s each on one H200.", "single points in our DFT code, with searches for lower electronic states, by r²SCAN+rVV10 (47 atoms): 161 s on 16 vCPUs (AMD EPYC).", "HSE06+rVV10 single point in our DFT code, started from r²SCAN+rVV10's, with searches for lower electronic states (1 atoms): 13 s on one H100.", "r²SCAN+rVV10 relaxation of the solid metal in our DFT code (1 atoms): 12 s on 8 vCPUs (AMD EPYC)."]}